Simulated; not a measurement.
{"formula": "YbFe2Al10", "space_group": "Cmcm", "property": "Bader charges", "method": {"name": "r²SCAN, with Bader's analysis of an all-electron density by linearised augmented plane waves (LAPW), on the structure that was relaxed by PAW", "program": "The DFT code, after a first analysis in the DFT code", "known_error": "LAPW is used since a transition metal here has several Al neighbours, and the boundary between them is sensitive to the density near Al. We give no figure for LAPW's own error, and these values are for one functional, one volume and one k-mesh, and for its default basis. The DFT code warns that the density near some atoms is so flat that even a small error or strain could create a maximum there, and change an atom's charge by over 1 e."}, "notes": ["Sites are numbered by element in the order of the structure's list, and are given only where an element's atoms differ by 0.05 e or more.", "A Bader charge is not an oxidation state: in a salt it's usually smaller, and in an alloy it also counts how the atoms share the space.", "Our own script averages the atoms' charges, and gives any maximum of the density on a bond between two like atoms of a non-metal or metalloid to those atoms.", "Electrons between the atoms, as in an electride, count as an atom's unless the density has a maximum there.", "The values leave out spin–orbit coupling.", "The remaining notes are on the crystal's structure and ground state.", "r²SCAN binds trivalent Yb too weakly, by about 0.6 eV for each Yb atom beyond its usual error, and divalent YbCl₂ by 0.4, in our tests against measurement. It also puts Yb's filled 4f levels too high, which narrows the gap of a compound of divalent Yb or closes it.", "r²SCAN can give a metal moments that are too large, or that the real one lacks, and can choose the wrong order."], "caution": "The crystal's structure or ground state is in some doubt; see the notes after the results.", "values": {"mean_charges_e": {"Yb": 1.3, "Fe": -4.0, "Al": 0.67}, "charges_of_unlike_sites_e": {"Al1": 0.91, "Al2": 0.55, "Al3": 0.68, "Al4": 0.45, "Al5": 0.76}, "mean_basin_volumes_Å3": {"Yb": 15.6, "Fe": 28.6, "Al": 12.6}}, "structure": {"cell": {"a": 8.851, "b": 10.118, "c": 8.897}, "sites": [["Yb", "4c", 0, 0.1216, 0.25], ["Fe", "8d", 0.25, 0.25, 0], ["Al", "8e", 0.2268, 0, 0], ["Al", "8f", 0, 0.1575, 0.5962], ["Al", "8f", 0, 0.3744, 0.0478], ["Al", "8g", 0.1527, 0.6275, 0.25], ["Al", "8g", 0.228, 0.3596, 0.25]], "relaxed_in": "r²SCAN", "starting_structure": "a calculated one from the Materials Project"}, "ground_state": {"method": "r²SCAN", "program": "dft", "energy_above_hull_meV_per_atom": 0, "magnetic_order": "antiferromagnetic", "kind_of_order_is_decided_in_this_method": false}, "notes_on_the_results": {"notes": ["No other run in this record confirms LAPW's figures.", "The LAPW run was spin-polarised, and its cell of 52 atoms ended with an absolute magnetisation of 12.21 μB, for the first analysis's 11.82.", "The remaining notes are on the crystal's structure and ground state.", "The magnetic order is undecided, since the lowest states are too close to rank with confidence.", "Spin–orbit coupling takes the ground state's density of states at the Fermi level from 0.38 to 0.54 per eV per atom. So large a change may come from a sharp peak, and is then unreliable."]}, "run_times": {"this_property": ["r²SCAN single point with Bader charges (52 atoms, 128 k-points, spin-polarised): 7.4 min on 16 vCPUs (AMD EPYC).", "r²SCAN all-electron LAPW single point with Bader charges (52 atoms, 128 k-points, spin-polarised): 12 min on 16 vCPUs (Intel Xeon).", "Together these used 5.0 vCPU-hours."]}}